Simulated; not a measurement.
{"formula": "BaAg2ZrS4", "space_group": "I222", "property": "phonon spectrum", "method": {"name": "harmonic phonons by finite displacements in r²SCAN+rVV10", "program": "The DFT code for the forces and phonopy 4.13 for the dynamical matrices, with our own scripts for the force constants, their interpolation and the sums", "known_error": "In our tests of r²SCAN on insulators without moments, the highest optical frequency at Γ, without any longitudinal shift, was typically 1.3% from the measured one (91 crystals) and the entropy at 298 K 1.2% (62), with nine in ten within about 6 and 4%, but one soft polar mode was 30% too low. Those tests had phonopy's usual interpolation, and not this one, which hasn't been tested against measurement. It's least sure for the softest sound waves, which it can make too stiff or too soft, and so for the displacements, above all in layers, chains or molecules."}, "notes": ["The force constants are from frozen waves at 5 distinct wavevectors, on a superlattice that is at least 12 Å across.", "The LO–TO splitting is from Born charges and ε∞ found by perturbation theory with r²SCAN.", "The optical frequencies at Γ are without the shift of the longitudinal modes.", "The sums over the modes are given whether or not the crystal survives to each temperature, and leave out anharmonicity and thermal expansion.", "An instability between the calculated wavevectors could be missed, as could a weak one to a uniform strain.", "The Debye temperature is that of a Debye spectrum with the same mean frequency, and can lie far from the usual one, which rests on the sound waves.", "Wavevectors q are in the reciprocal axes of the conventional cell.", "The remaining notes are on the crystal's structure and ground state.", "r²SCAN+rVV10 puts Cu's and Ag's filled d levels too high, so such a compound's gap is typically 0.6 to 1.1 eV too narrow, and can close."], "structure": {"cell": {"a": 6.613, "b": 7.245, "c": 8.259}, "sites": [["Ag", "4i", 0, 0, 0.3257], ["Ba", "2b", 0.5, 0, 0], ["Zr", "2d", 0, 0.5, 0], ["S", "8k", 0.1997, 0.3009, 0.1729]], "relaxed_in": "r²SCAN+rVV10", "starting_structure": "a calculated one from the Alexandria database"}, "values": {"has_imaginary_modes": false, "highest_frequency_cm-1": 389, "optical_frequencies_at_gamma_cm-1": [46, 48, 58, 60, 72, 89, 95, 114, 114, 140, 148, 150, 177, 218, 256, 273, 277, 350, 354, 356, 357], "highest_longitudinal_frequency_at_gamma_cm-1": 389, "frequencies_at_zone_boundary_cm-1": {"q = (0, 0, 1)": [27, 34, 43, 57, 61, 61, 65, 71, 89, 105, 105, 114, 129, 129, 145, 168, 189, 264, 278, 279, 359, 367, 375, 382], "q = (0, 1/2, 1/2)": [33, 43, 44, 55, 55, 63, 68, 84, 87, 92, 98, 109, 134, 141, 163, 172, 212, 244, 276, 285, 354, 354, 368, 384], "q = (1/2, 0, 1/2)": [34, 37, 46, 51, 63, 75, 79, 80, 83, 91, 93, 96, 136, 138, 162, 172, 226, 237, 270, 284, 355, 356, 372, 376], "q = (1/2, 1/2, 0)": [38, 42, 42, 46, 46, 65, 72, 82, 83, 92, 98, 115, 130, 138, 156, 182, 225, 243, 265, 281, 357, 360, 371, 371]}, "dispersion_cm-1": {"(ζ, 0, 0)": {"ζ = 0": [0, 0, 0, 46, 48, 58, 66, 72, 89, 95, 114, 114, 147, 148, 150, 177, 218, 256, 277, 283, 350, 354, 357, 388], "ζ = 1/4*": [14, 20, 46, 46, 50, 61, 71, 74, 86, 89, 102, 113, 138, 145, 158, 175, 225, 249, 273, 282, 354, 356, 359, 384], "ζ = 1/2*": [27, 35, 43, 49, 57, 65, 73, 77, 82, 90, 97, 111, 132, 138, 167, 169, 224, 239, 268, 285, 360, 362, 366, 374], "ζ = 3/4*": [26, 35, 45, 46, 62, 65, 66, 71, 90, 96, 104, 113, 129, 131, 154, 183, 190, 259, 265, 287, 360, 367, 371, 377], "ζ = 1": [27, 34, 43, 57, 61, 61, 65, 71, 89, 105, 105, 114, 129, 129, 145, 168, 189, 264, 278, 279, 359, 367, 375, 382]}, "(0, ζ, 0)": {"ζ = 0": [0, 0, 0, 46, 48, 60, 61, 83, 89, 98, 114, 114, 140, 150, 156, 177, 218, 256, 273, 285, 350, 354, 356, 389], "ζ = 1/4*": [18, 19, 39, 44, 52, 60, 60, 79, 88, 96, 106, 119, 137, 145, 161, 174, 225, 241, 278, 283, 351, 357, 360, 386], "ζ = 1/2*": [32, 36, 41, 49, 58, 62, 69, 77, 83, 95, 98, 118, 133, 136, 165, 172, 213, 242, 280, 281, 353, 362, 368, 380], "ζ = 3/4*": [35, 35, 42, 51, 60, 65, 67, 72, 91, 100, 100, 115, 129, 130, 154, 183, 184, 257, 279, 280, 357, 366, 376, 377], "ζ = 1": [27, 34, 43, 57, 61, 61, 65, 71, 89, 105, 105, 114, 129, 129, 145, 168, 189, 264, 278, 279, 359, 367, 375, 382]}, "(0, 0, ζ)": {"ζ = 0": [0, 0, 0, 46, 49, 58, 60, 72, 89, 95, 114, 127, 140, 148, 150, 193, 218, 257, 273, 277, 354, 356, 357, 387], "ζ = 1/4*": [11, 16, 30, 46, 55, 55, 63, 77, 89, 93, 113, 118, 138, 145, 151, 192, 209, 262, 271, 277, 355, 357, 361, 385], "ζ = 1/2*": [19, 30, 37, 47, 53, 67, 79, 82, 89, 91, 99, 111, 134, 139, 151, 188, 193, 268, 271, 278, 356, 362, 367, 382], "ζ = 3/4*": [25, 36, 40, 51, 56, 70, 72, 75, 90, 99, 105, 108, 130, 133, 148, 175, 189, 265, 277, 278, 358, 366, 373, 381], "ζ = 1": [27, 34, 43, 57, 61, 61, 65, 71, 89, 105, 105, 114, 129, 129, 145, 168, 189, 264, 278, 279, 359, 367, 375, 382]}}, "density_of_states": {"bin_width_cm-1": 20, "percent_of_modes": [0, 8, 12, 11, 12, 6, 7, 4, 5, 2, 2, 2, 3, 5, 4, 0, 0, 6, 9, 2]}, "mean_frequency_cm-1": 163, "mean_frequency_by_element_cm-1": {"Ag": 77, "Ba": 78, "Zr": 178, "S": 223}, "debye_temperature_of_the_mean_frequency_K": 312, "widest_gap_cm-1": 63, "branch_groups": [{"branches": 20, "range_cm-1": [0, 287], "kinetic_energy_percent": {"S": 45, "Ag": 30, "Ba": 15, "Zr": 10}}, {"branches": 4, "range_cm-1": [350, 389], "kinetic_energy_percent": {"S": 77, "Zr": 23}}], "zero_point_energy_meV_per_atom": 30.2, "vibrational_free_energy_meV_per_atom": {"50 K": 29, "100 K": 23, "200 K": -2, "298 K": -37, "600 K": -188, "1000 K": -447}, "vibrational_entropy_J_per_K_mol_atoms": {"50 K": 7.4, "100 K": 16.6, "200 K": 29.9, "298 K": 38.8, "600 K": 55.6, "1000 K": 68.2}, "isochoric_heat_capacity_J_per_K_mol_atoms": {"50 K": 10.3, "100 K": 16.4, "200 K": 21.5, "298 K": 23.2, "600 K": 24.5, "1000 K": 24.8}, "isochoric_specific_heat_at_298_K_J_per_g_K": 0.324, "mean_on_site_force_constant_N_per_m": {"Ag": 64, "Ba": 56, "Zr": 262, "S": 114}, "rms_displacement_along_one_axis_at_298_K_Å": {"Ag": 0.171, "Ba": 0.124, "Zr": 0.116, "S": 0.129}, "rms_displacement_along_one_axis_at_0_K_Å": {"Ag": 0.054, "Ba": 0.043, "Zr": 0.043, "S": 0.058}, "rms_displacement_by_axis_at_298_K_Å": {"Ag": {"a": 0.165, "b": 0.167, "c": 0.181}, "Ba": {"a": 0.137, "b": 0.122, "c": 0.111}, "Zr": {"a": 0.114, "b": 0.118, "c": 0.116}, "S": {"a": 0.123, "b": 0.124, "c": 0.14}}}, "ground_state": {"method": "r²SCAN+rVV10", "program": "dft", "energy_above_hull_meV_per_atom": 71, "magnetic_order": "none"}, "notes_on_the_results": {"notes": ["For the interpolation, each force constant, apart from the dipoles' part, which is summed by Ewald's method, is shared among its pair's periodic images, with weights that fall as the seventh power of their distance, and the shares are then adjusted to meet Born and Huang's conditions of rotational invariance and zero stress. That leaves the modes at the superlattice's own wavevectors as they were calculated.", "The zone's boundary is listed only where a wave doubles the cell. The softest mode there has 88% of its kinetic energy on Ag. Ag moves furthest.", "The dispersion's lines are in the reciprocal axes of the conventional cell, and run from Γ up to the wave that doubles the primitive cell. A point with * is interpolated, which is least sure for the lowest branches, and can make a real mode imaginary, or an imaginary one real. At ζ = 0 the longitudinal modes have their shift for that direction."]}, "run_times": {"this_property": ["r²SCAN+rVV10 single point, 15 runs (8 atoms, 128 k-points): 17 to 28 s each on 4 vCPUs (AMD EPYC), summing to 5.8 min.", "r²SCAN+rVV10 single point, 43 runs (16 atoms, 64 k-points): 10 to 17 s each on 16 vCPUs (AMD EPYC), summing to 9.9 min.", "r²SCAN DFPT permittivity and Born charges with their ground state (8 atoms, 5×5×5 k-mesh, further k-points of its own for the field's response): 27 s on 16 vCPUs (AMD EPYC).", "phonopy, phonon spectrum and thermal properties from given force constants (8 atoms): 3 s on 4 vCPUs (Intel Xeon).", "phonopy, phonon spectrum and thermal properties from given force constants (8 atoms): 19 s on 1 vCPU (Intel Xeon).", "phonopy, phonon density of states from given force constants (8 atoms): 8 s on 1 vCPU (Intel Xeon).", "phonopy, phonon dispersion from given force constants (8 atoms): 1 s on 1 vCPU (Intel Xeon).", "Together these used 3.2 vCPU-hours."]}}